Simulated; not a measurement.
{"formula": "Sn2GeI6", "space_group": "P-31m", "property": "effective masses", "method": {"name": "r²SCAN+rVV10 without spin–orbit coupling or phonons, as the bare bands' conductivity masses, averaged over each edge's carriers at 300 K", "program": "The DFT code and BoltzTraP2 26.3.1", "known_error": "In our tests against HSE06 with spin–orbit coupling, r²SCAN's mean masses were 8% off for the electrons of 12 semiconductors and 13% off for the holes of nine, which were mostly too light."}, "notes": ["A carrier's mass is the harmonic mean over directions.", "The distance to the next band is the least at one k-point, among the states within 0.1 eV of the edge.", "Spin–orbit coupling on its heavy atoms can change the masses markedly.", "The remaining notes are on the crystal's structure and ground state.", "The gap of a halide in r²SCAN+rVV10 is typically 25 to 35% too narrow, by our tests.", "With spin–orbit coupling a gap in r²SCAN+rVV10 is usually too narrow, so it needn't be nearer the real one than the gap without."], "values": {"electron_mass_mₑ": 0.35, "electron_masses_by_direction_mₑ": {"in the ab plane": 0.26, "along c": 1.4}, "electron_density_of_states_mass_mₑ": 0.42, "effective_density_of_conduction_states_at_300_K_per_cm3": 6.8e+18, "conduction_bottom_at": "A", "distance_to_the_next_conduction_band_eV": 0.54, "hole_mass_mₑ": 1.2, "hole_masses_by_direction_mₑ": {"in the ab plane": 1.5, "along c": 0.89}, "hole_density_of_states_mass_mₑ": 3.2, "effective_density_of_valence_states_at_300_K_per_cm3": 1.4e+20, "valence_top_at": "A", "distance_to_the_next_valence_band_eV": 0.01}, "structure": {"cell": {"a": 7.618, "c": 6.999}, "sites": [["Sn", "2c", "1/3", "2/3", 0], ["Ge", "1a", 0, 0, 0], ["I", "6k", 0.3176, 0, 0.2596]], "relaxed_in": "r²SCAN+rVV10", "starting_structure": "a calculated one from the Alexandria database"}, "ground_state": {"method": "r²SCAN+rVV10", "program": "dft", "energy_above_hull_meV_per_atom": 5, "magnetic_order": "none"}, "run_times": {"this_property": ["r²SCAN+rVV10 single point with band energies, 2 runs (9 atoms, 36 k-points): 11 s (bands at 1 k-point) and 18 s (bands at 24 k-points) on 4 vCPUs (Intel Xeon).", "r²SCAN+rVV10 single point with band energies, 5 runs (9 atoms, 36 k-points): from 8 s (bands at 320 k-points) to 23 s (bands at 146 k-points) on 16 vCPUs, summing to 68 s.", "BoltzTraP2, band interpolation and Boltzmann transport (9 atoms, 4 bands, 650 irreducible k-points): 9 s on 4 vCPUs (AMD EPYC).", "Together these used 21 vCPU-minutes."]}}